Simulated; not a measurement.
{"what": "the Si 2p and O 1s XPS lines at a defect", "defect": "a dangling bond on Si, backed by two O and one Si", "place": "1.4 Å into the amorphous SiO₂ from interface 1, Si(110) under SiO₂", "stack": "SiO₂ on Si(110)", "series": ["XPS lines: the dangling bonds of one stack, in a stack of SiO₂ on Si(110)", "XPS lines: the dangling bond left at site 123 in a stack of SiO₂ on Si(110), and in stacks of the same bonding, by the channel's share of Ge"], "model": "The clean cell has 231 atoms and is 10.9 × 11.5 Å in the plane. It repeats 19 Å of Si and 12 Å of amorphous SiO₂, with no vacuum. In the plane the Si has r²SCAN's lattice constant (a = 5.444 Å). The film is one small, fully bonded network of about 2.3 g/cm³, which stands in for the glass. The channel's atoms with one, two and three bonds to O number 10, 1 and 0 at interface 1, and 10, 0 and 0 at interface 2. The cell is one of 48 networks that were annealed by switching bonds under a model of springs, with six H atoms on chosen sorts of site. The learned potential PET-MAD relaxed the lowest, and r²SCAN chose among eight for a low energy, a clean gap, a small field in the channel and a usual density. The cell was aged until 47 anneals and pushes with PET-MAD proposed nothing that r²SCAN put 0.01 eV lower. r²SCAN then relaxed its atoms and its period. A real interface has many local structures, and this is only one.", "method": "XPS binding energies by ΔSCF in VASP 6.6.1, with plane waves to 420 eV and PAW potentials, in the screened hybrid HSE06, the meta-GGA r²SCAN and the GGA PBEsol, each self-consistent. A binding energy is the total energy with one core electron taken from one atom, less the ground state's, with the atoms held. The valence electrons relax about the hole. The hole is spherical and has no spin, and the other core electrons are frozen, so there are no multiplets, spin–orbit splittings, satellites or widths. The structures were relaxed beforehand in our DFT code's HSE06. The runs have the one k-point (¼, ¼, ¼). The electron leaves the cell, and the hole's periodic images are removed by this study's own solution of Komsa and Pasquarello's model, with the layers' calculated optical permittivities. That leaves a lone hole at its nearest interface, with the thick layer on each side going on for ever, and with any layer of under 8.5 Å between them as it is. No layer has free carriers. The defect has the lowest form that a search found near its site, from starts that were built by rule or proposed by learned potentials. It's named as it was built, and its bonds show what it became. Only a few of the added and near atoms have a hole. Most near ones were picked for a bond to an added atom or for the largest change of their potential in our DFT code, so they aren't typical. Each charge has the spin that a search for lower electronic states found in our DFT code, and keeps it with the hole. Of the charges that stayed at the defect, those given are up to three that HSE06 has lowest as the Fermi level crosses the gap of Si, with the one at its top, and the neutral one of a bare O vacancy. None under −4 was tried, and those over +4 only for some impurities and added protons. The defect's own images are removed by that model too, with static permittivities, and its cell is lined up with the clean stack at the far atoms. The PAW files are H, O and Si_GW. VASP's warning from BRMIX comes once, as a charged cell's run starts from neutral atoms' densities, and is harmless there. Where mixing didn't settle, a run went on by direct minimisation, and any error from FEXCP is that first try's.", "known_errors": "Against measurements, this study's HSE06 values (r²SCAN's at metals) were off on average by 0.32 eV (28.4%) in 55 shifts of atoms at interfaces or defects (with the right sign in 50 of the 51 of 0.3 eV or more), 0.33 eV (12.1%) in 16 shifts between layers (with the right sign in 16 of the 16 of 0.3 eV or more) and 0.42 eV (42% of a typical shift of 1 eV) in 38 lines counted from another element's or from a metal's Fermi level. Our marks are 25% with nine right signs in ten for each of the first two groups, and 0.5 eV for the third. By those, the first misses. Without GeO₂'s values, whose miss led us to change Ge's PAW file, the first group was 0.29 eV (26.6%) off, and the first misses. 49 more measured values have no calculated one. A measured peak's assignment to a bonding is itself often inferred, and some were measured on another shell, as Ga's and Ge's 3d. Of the shifts in the first two groups, Si's 36 were 0.20 eV (10.8%) off; O's 12 were 0.50 eV (32.1%) off. As a test of the frozen core, HSE06's shifts between gas molecules were set against all-electron ΔSCF in PySCF: Si 2p was, on average over 5 shifts, 0.26 eV (12%) too large; O 1s was, on average over 15 shifts, 0.02 eV (1%) off. In r²SCAN, a cell of twice the area moved six shifts in three clean stacks by up to 0.04 eV (4% of a shift of 1 eV), and a 4 × 4 mesh of k-points by up to 0.01. A shift between two layers includes this model's interface dipole. Its error can only be judged from the band offsets, which have the functional's own error too. In our DFT code's HSE06 its barrier for holes from Si into amorphous SiO₂, as a mean over its interfaces, is 0.91 eV (20%) under the median of 4 laboratories' measurements. Over this study's defects the size checks average 0.02, 0.03 and 0.07 eV at charges 0, ±1 and ±2 (about 9, 3 and 6% of the initial-state changes), though far-reaching forms have none. At ±3 and ±4, where few have one, the correction for the defect's images averages 0.4 eV (25%). No higher charge has one, so those are the least sure. ", "notes": ["An unpaired electron splits the lines of the atoms that it lies on, and the values are of the mean.", "No value is given where it wasn't run, as r²SCAN's hole had drawn electrons into an empty level. That is so in HSE06 for Si122 in charge +1 and Si122 in charge 0.", "No value is given where the hole pulls an empty level under the filled ones, and draws electrons into it, which sudden photoemission need not do. That is so in r²SCAN and PBEsol for Si122 in charge +1, O228 in charge +1 and Si122 in charge 0."], "conventions": "A shift is positive where the binding energy is higher, and counts from a layer's mean line in the clean stack: Si 2p from that of the Si and O 1s from that of the amorphous SiO₂. A mean line is that of the layer's regular inner atoms, with their mean initial state and the mean screening of up to three of them. A shift's initial-state part is that of the core's Kohn–Sham level in the ground state, and its final-state part is the rest, which comes from how the hole is screened. Each binding energy is calculated as a difference from the same line in a gas, and put on an absolute scale by the measured Si 2p at 107.3 eV in SiH₄ (as given in Ozaki, arXiv:1607.05544, 2016) and O 1s at 539.9 eV in H₂O (as given in Huang, J. Chem. Theory Comput., 20, 7990, 2024). A shift uses no measured value. The valence edge of Si is its bulk's, at the layer's middle in the clean stack, in each functional's own bands, and a crystal's includes spin–orbit coupling. Its distance from this cell's last filled level is our DFT code's, with r²SCAN's for PBEsol. A measurement from the Fermi level is higher by that level's height over the edge. An IAO charge is an atom's charge in our DFT code's intrinsic atomic orbitals, in HSE06, without the hole. Atoms keep their numbers in the clean stack. A depth counts from the plane that divides two layers, which an interface's own atoms can lie on either side of. Both interfaces are Si(110) under SiO₂. Added atoms follow the last. A change is an atom's binding energy with the defect, less its own in the clean stack. Places in Å count from the defect's centre, with z across the layers. A size check is what a cell of twice the area, relaxed again, would add to a line's initial-state part, going by the potential at that atom in our DFT code's HSE06. The values don't include it.", "mean_lines_of_the_clean_stack": [{"line": "Si 2p", "layer": "Si", "inner_atoms": 72, "of_which_a_hole_counts_in_the_mean": 1, "shift_eV": "the zero", "Si 2p binding energy from the valence edge of Si, eV": {"HSE06": 99.14, "r²SCAN": 99.28, "PBEsol": 99.59}, "standard_deviation_of_their_initial_state_shifts_in_PBEsol_eV": 0.04, "slope_of_the_layer's_initial_state_shifts_along_z_in_PBEsol_eV_per_nm": 0.02, "part of the line that is screening by the other layers, in the continuum model, eV": 0.02}, {"line": "Si 2p", "layer": "amorphous SiO₂", "inner_atoms": 17, "of_which_a_hole_counts_in_the_mean": 3, "shift_eV": {"HSE06": 3.9, "r²SCAN": 4.02, "PBEsol": 3.65}, "Si 2p binding energy from the valence edge of Si, eV": {"HSE06": 103.04, "r²SCAN": 103.3, "PBEsol": 103.24}, "standard_deviation_of_their_initial_state_shifts_in_PBEsol_eV": 0.13, "slope_of_the_layer's_initial_state_shifts_along_z_in_PBEsol_eV_per_nm": 0.04, "part of the line that is screening by the other layers, in the continuum model, eV": -0.26}, {"line": "O 1s", "layer": "amorphous SiO₂", "inner_atoms": 34, "of_which_a_hole_counts_in_the_mean": 3, "shift_eV": "the zero", "O 1s binding energy from the valence edge of Si, eV": {"HSE06": 532.06, "r²SCAN": 532.38, "PBEsol": 532.55}, "standard_deviation_of_their_initial_state_shifts_in_PBEsol_eV": 0.11, "slope_of_the_layer's_initial_state_shifts_along_z_in_PBEsol_eV_per_nm": 0.04, "part of the line that is screening by the other layers, in the continuum model, eV": -0.22}], "the_same_atoms_in_the_clean_stack": [{"atom": "Si122", "place": "1.4 Å into the amorphous SiO₂ from interface 1", "bonds_angstrom": {"H123": 1.473, "O228": 1.619, "O189": 1.627, "Si113": 2.337}, "iao_charge": 1.2, "Si 2p shift, eV": {"HSE06": 1.9, "r²SCAN": 1.99, "PBEsol": 1.74}, "parts_of_PBEsol's_shift_eV": {"initial_state": 0.55, "final_state": 1.19}}, {"atom": "O228", "place": "1.8 Å into the amorphous SiO₂ from interface 1", "bonds_angstrom": {"Si154": 1.611, "Si122": 1.619}, "bond_angles_degrees": [150], "iao_charge": -0.92, "O 1s shift, eV": {"HSE06": -0.71, "r²SCAN": -0.7, "PBEsol": -0.7}, "parts_of_PBEsol's_shift_eV": {"initial_state": -0.09, "final_state": -0.61}}], "with_the_defect": [{"charge": "+1", "net_spin_moment_mu_B": 0, "Fermi levels at which our DFT code's HSE06 has it lowest of the charges that stayed at the defect, in eV over the valence edge of Si where that layer comes nearest, in a gap of 1.13 eV": [0.0, 0.62], "place": "1.0 Å into the amorphous SiO₂ from interface 1", "atoms_with_a_hole": [{"atom": "Si122", "which": "0.0 Å from the defect's centre", "place": "1.0 Å into the amorphous SiO₂ from interface 1", "bonds_angstrom": {"O228": 1.576, "O189": 1.584, "Si113": 2.294}, "bond_angles_degrees": [117, 120, 123], "iao_charge": 1.4, "size_check_eV": 0.0}, {"atom": "O228", "which": "1.6 Å from the defect's centre", "place": "1.8 Å into the amorphous SiO₂ from interface 1", "bonds_angstrom": {"Si122": 1.576, "Si154": 1.664}, "bond_angles_degrees": [137], "iao_charge": -0.87, "O 1s shift, eV": {"HSE06": 0.62}, "change_eV": {"HSE06": 1.33}, "size_check_eV": -0.01}], "near_atoms_angstrom": {"Si122": [0.0, 0.0, 0.0], "O228": [0.29, 1.35, 0.76], "O189": [0.31, -1.34, 0.79], "Si113": [-1.01, 0.05, -2.06], "Si157": [1.18, -2.66, 0.28], "Si154": [1.03, 2.81, 0.43], "O226": [2.33, -2.0, -0.63], "O227": [2.36, 2.36, -0.38], "Si118": [-2.22, 2.09, -1.95], "Si117": [-2.12, -2.03, -2.12], "O186": [0.25, -3.63, -0.61], "O193": [-3.05, 2.16, -0.53], "O197": [0.12, 3.73, -0.52], "Si105": [0.61, 0.05, -3.83], "O205": [-3.02, -2.41, -0.79], "O182": [1.74, -3.4, 1.57], "O202": [-2.44, -1.74, 2.84]}, "PBEsol's initial-state changes of the near atoms' lines, with no hole, eV": {"Si122 2p": 1.97, "O228 1s": 1.57, "O189 1s": 1.5, "Si113 2p": 1.04, "Si157 2p": 0.81, "Si154 2p": 0.78, "O226 1s": 0.64, "O227 1s": 0.57, "Si118 2p": 0.52, "Si117 2p": 0.52, "O186 1s": 0.57, "O193 1s": 0.43, "O197 1s": 0.53, "Si105 2p": 0.48, "O205 1s": 0.41, "O182 1s": 0.59, "O202 1s": 0.31}}, {"charge": "0", "net_spin_moment_mu_B": 1, "hirshfeld_spins_in_dft's_HSE06": {"Si113": 0.13, "Si122": 0.56}, "Fermi levels at which our DFT code's HSE06 has it lowest of the charges that stayed at the defect, in eV over the valence edge of Si where that layer comes nearest, in a gap of 1.13 eV": [0.62, 1.13], "place": "1.4 Å into the amorphous SiO₂ from interface 1", "atoms_with_a_hole": [{"atom": "Si122", "which": "0.0 Å from the defect's centre", "place": "1.4 Å into the amorphous SiO₂ from interface 1", "bonds_angstrom": {"O228": 1.622, "O189": 1.63, "Si113": 2.343}, "bond_angles_degrees": [111, 111, 115], "iao_charge": 1.03, "size_check_eV": 0.0}, {"atom": "O228", "which": "1.6 Å from the defect's centre", "place": "1.8 Å into the amorphous SiO₂ from interface 1", "bonds_angstrom": {"Si154": 1.618, "Si122": 1.622}, "bond_angles_degrees": [149], "iao_charge": -0.9, "O 1s shift, eV": {"HSE06": -0.8, "r²SCAN": -0.8, "PBEsol": -0.8}, "parts_of_PBEsol's_shift_eV": {"initial_state": 0.1, "final_state": -0.9}, "change_eV": {"HSE06": -0.09, "r²SCAN": -0.09, "PBEsol": -0.1}, "parts_of_PBEsol's_change_eV": {"initial_state": 0.19, "final_state": -0.29}, "size_check_eV": 0.0}], "near_atoms_angstrom": {"Si122": [0.0, 0.0, 0.0], "O228": [0.77, 1.35, 0.47], "O189": [0.79, -1.33, 0.5], "Si113": [-0.51, 0.05, -2.29], "Si157": [1.63, -2.6, -0.08], "Si154": [1.47, 2.75, 0.06], "O193": [-2.64, 2.19, -0.94], "Si118": [-1.76, 2.05, -2.33], "Si117": [-1.67, -1.98, -2.49], "O226": [2.83, -2.02, -0.97], "O202": [-1.99, -1.74, 2.48], "O205": [-2.59, -2.41, -1.19], "O227": [2.83, 2.37, -0.75], "O186": [0.7, -3.57, -0.99], "O197": [0.56, 3.69, -0.89], "O222": [1.64, 3.55, 1.45], "O182": [2.2, -3.42, 1.17]}, "PBEsol's initial-state changes of the near atoms' lines, with no hole, eV": {"Si122 2p": 0.25, "O228 1s": 0.19, "O189 1s": 0.14, "Si113 2p": 0.12, "Si157 2p": 0.05, "Si154 2p": 0.07, "O193 1s": 0.02, "Si118 2p": 0.01, "Si117 2p": 0.0, "O226 1s": 0.03, "O202 1s": 0.05, "O205 1s": 0.01, "O227 1s": 0.05, "O186 1s": 0.04, "O197 1s": 0.04, "O222 1s": 0.04, "O182 1s": 0.03}}], "median minutes for one hole on 32 CPUs, with each functional starting from the last one's orbitals": {"PBEsol": 3.1, "r²SCAN": 4.2, "HSE06": 13.1}, "run_times": ["single points of the ground state in VASP, in PBEsol, then r²SCAN, then HSE06, 3 runs (230 to 231 atoms): 1,434 to 2,622 s each on 32 vCPUs (AMD EPYC, Intel Xeon).", "single points with a core hole in VASP, in PBEsol, then r²SCAN, then HSE06, 11 runs (230 to 231 atoms): 803 to 2,107 s each on 32 vCPUs (AMD EPYC, Intel Xeon).", "single points with a core hole in VASP, in PBEsol, then r²SCAN, 2 runs (230 atoms): 766 to 916 s each on 32 vCPUs (AMD EPYC).", "single points with a core hole and no empty bands in VASP, from PBEsol's ground state, in PBEsol, then r²SCAN (230 atoms): 1,255 s on 32 vCPUs (Intel Xeon)."]}